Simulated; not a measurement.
{"formula": "Ge", "space_group": "Pbcm", "property": "relaxed structure and formation energy", "method": {"name": "r²SCAN", "program": "dft", "known_error": "On elements in our tests, it missed measured volumes by 1.5% on average. Its competing phases and elements may have used any of our builds. Put on one zero, their energies agreed within 0.13 meV per atom in nine of ten, but about one magnetic run in fifty ended in another state."}, "notes": ["A learned potential took the relaxation's first steps, and DFT finished it. No distortion of lower symmetry was looked for, except any that an order of spins or orbitals brings, so the crystal may be unstable against one.", "The hull is built from a list of measured and predicted phases of these elements, in the same method. Most of those were relaxed by a learned potential and then loosely by DFT, which in a few left the potential's cell as it was.", "A label such as Ge1 counts that element's sites, in the structure's order.", "The formation energy is relative to diamond Ge."], "caution": "Some of these results are doubtful; see the notes after them.", "values": {"formation_energy_eV_per_atom": 0.067, "energy_above_hull_meV_per_atom": 67, "cohesive_energy_eV_per_atom": 3.81, "band_gap_eV": 0.55, "gap_is_direct": true, "least_direct_gap_eV": 0.55, "density_g_per_cm3": 5.13, "volume_Å3_per_atom": 23.52, "magnetic_order": "none", "dimensions_of_bonding": 3, "is_polar": false, "nearest_neighbours_Å": {"Ge–Ge": 2.41}, "neighbours": {"Ge1": "4 Ge (2 at 2.45 and 2 at 2.51 Å) [tetrahedron, angles 104 to 117°]", "Ge2": "4 Ge (2 at 2.45, 1 at 2.47 and 1 at 2.51 Å)", "Ge3": "4 Ge (1 at 2.41, 2 at 2.43 and 1 at 2.51 Å) [tetrahedron, angles 98 to 115°]", "Ge4": "4 Ge (1 at 2.41, 2 at 2.42 and 1 at 2.47 Å) [tetrahedron, angles 100 to 126°]", "Ge5": "4 Ge at 2.44 to 2.57 Å [tetrahedron, angles 104 to 122°]", "Ge6": "4 Ge (1 at 2.42, 2 at 2.43 and 1 at 2.44 Å) [tetrahedron, angles 103 to 122°]"}}, "measured": ["Measured on Ge (Fd-3m): cohesive energy 3.88 eV per atom (sublimation energy).", "Measured on Ge (phase not stated): cohesive energy 375 kJ/mol (standard atomisation enthalpy at 298 K).", "Measured on Ge (diamond, Fd-3m): cohesive energy 3.85 eV per atom (0 K).", "Measured on Ge (cubic, Fd-3m): density 5.323 g/cm³ (298 K).", "Measured on Ge (Fd-3m): density 5.323 g/cm³ (at STP).", "Measured on Ge (diamond, Fd-3m): density 5.36 g/cm³ (293 K).", "Measured on Ge (Fd-3m): volume 22.63 Å³/atom (diffraction).", "Measured on Ge (Fd-3m): volume 22.64 Å³/atom (298 K, diffraction)."], "structure": {"cell": {"a": 8.199, "b": 11.79, "c": 7.788}, "sites": [["Ge", "4c", 0.1542, 0.25, 0], ["Ge", "4d", 0.3314, 0.2211, 0.25], ["Ge", "4d", 0.4346, 0.5836, 0.25], ["Ge", "4d", 0.4843, 0.8869, 0.25], ["Ge", "8e", 0.0249, 0.5872, 0.5852], ["Ge", "8e", 0.3011, 0.6472, 0.5116]], "relaxed_in": "r²SCAN", "before_relaxation": {"source": "a calculated one from the Open Quantum Materials Database", "space_group": "Pbcm", "cell": {"a": 8.266, "b": 11.898, "c": 7.864}, "sites": [["Ge", "4c", 0.1547, 0.25, 0], ["Ge", "4d", 0.3319, 0.2197, 0.25], ["Ge", "4d", 0.4328, 0.5832, 0.25], ["Ge", "4d", 0.4854, 0.8864, 0.25], ["Ge", "8e", 0.0238, 0.587, 0.5858], ["Ge", "8e", 0.3005, 0.6471, 0.5124]]}}, "notes_on_the_results": {"notes": ["With a gap as narrow as this crystal's, r²SCAN can put the wrong valley lowest, as it does in Ge.", "Another structure of this formula, a measured one (COD 9011999) in space group Fd-3m, lies 66 meV per atom below the crystal. That structure has a formation energy of 0.001 eV per atom and 22.8 Å³ per atom, and is listed with 2 atoms in its primitive cell. On its own mesh of k-points, that structure's gap is 0.4 eV in r²SCAN (a full calculation, which looks between those k-points, may find it up to 1 eV narrower, or closed).", "No moments survive from a start with parallel spins.", "The band gap is direct, at Γ.", "At its size, the gap in r²SCAN is typically 20 to 40% too narrow, by our tests, and can be under half the real one."]}, "run_times": {"relaxation_and_ground_state": ["The learned potential PET-MAD, first guess at the structure, which DFT may not use (32 atoms): 9 s on 4 vCPUs (AMD EPYC).", "r²SCAN single point, 2 runs (32 atoms): 11 s (18 k-points, spin-polarised) and 14 s (72 k-points) on 16 vCPUs (Intel Xeon).", "r²SCAN relaxation (32 atoms, 24 k-points, 5 steps): 15 s on 16 vCPUs (Intel Xeon).", "r²SCAN single point with band energies, 2 runs (32 atoms, 36 k-points): 8 s (bands at 4 k-points) and 37 s (bands at 66 k-points) on 16 vCPUs.", "Together these used 23 vCPU-minutes."]}}